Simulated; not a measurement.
{"formula": "Dy2B4C", "space_group": "Immm", "property": "Seebeck coefficient against doping and temperature", "of": {"carriers": "electrons"}, "method": {"name": "Boltzmann equation at a constant relaxation time, on HSE06's bands without spin–orbit coupling, as our own script fitted them to its levels and r²SCAN's", "program": "Our DFT code and BoltzTraP2 26.3.1", "known_error": "In our tests on five undoped semimetals at 300 K, it had the wrong sign in two, and missed the measured coefficients by 8 to 79 μV/K, while it gave another, Fe₂VAl, a false gap of about 1 eV. In later tests with our DFT code on ScAs and WSi₂, whose bands overlap by over 1 eV, it had the right signs, and missed their small coefficients by up to 7 μV/K. Our only test on a doped crystal whose bands overlap by over 0.1 eV in r²SCAN was Cu₃SbSe₄, which is really a semiconductor, and there it missed measured coefficients by up to 370 μV/K. Those tests were with spin–orbit coupling."}, "notes": ["Each mass is that of one parabolic band with as many electrons and the same conductivity or Seebeck coefficient. Those are of the electrons alone, and count the undoped crystal's own among them.", "The values without an axis are for grains of all orientations side by side.", "While one sign of carrier conducts, the coefficient depends on how the relaxation time changes with energy, and not on its length. The second set of values has scattering in proportion to the density of states, which in doped crystals missed measurements by more, nearly always falling short, and sometimes had the wrong sign. Among undoped semimetals it had the measured sign in CoSi, NbP, NbAs, TaAs and ScAs, but on r²SCAN's bands not in Fe₂VAl.", "Doping only moves the Fermi level in the static crystal's bands, which is crude at 10²¹ per cm³. Phonon drag and polarons are left out, and whether the crystal can be so doped or so heated isn't calculated.", "The remaining notes are on the crystal's structure and ground state.", "Dy is calculated as trivalent, with its 4f electrons held in the core, so their moment and levels are left out. Its PAW file is pslibrary's, regenerated with an added f projector that was set by agreement with VASP."], "caution": "Some of these results are doubtful; see the notes after them.", "structure": {"cell": {"a": 3.274, "b": 6.57, "c": 7.534}, "sites": [["Dy", "4i", 0, 0, 0.234], ["B", "4g", 0, 0.3656, 0], ["B", "4h", 0, 0.2734, 0.5], ["C", "2b", 0, 0.5, 0.5]], "relaxed_in": "r²SCAN", "starting_structure": "a calculated one from the Materials Project"}, "values": {"seebeck_coefficient_microvolt_per_K": null}, "ground_state": {"method": "r²SCAN", "program": "our DFT code", "energy_above_hull_meV_per_atom": 0, "magnetic_order_without_4f_moments": "none"}, "notes_on_the_results": {"notes": ["The interpolation misses further points by about 15 meV and puts a band edge 56 meV beyond every calculated level, which is more than our check allows. So the figures are only a guide, and aren't counted as this crystal's values.", "The bands are r²SCAN's, corrected by a fit to HSE06's own levels at 98 k-points. Near the edges the fit misses a point that is left out of it by about 19 meV, on average.", "The bands have an overlap of 1.61 eV, against an overlap of 1.49 eV in r²SCAN. A narrow gap or an overlap can change much with the method, and these results with it. The 4f electrons of Dy are held in the core. That leaves out their moments, which would scatter the carriers, and their levels, which may lie in the gap and trap them.", "Within 0.3 eV of their bottom, the conduction bands have minima at the zone-boundary point k = (0.5, 0.5, 0.5) (2 valleys) and at the zone-boundary point k = (0, 0, 1) (one valley, 0.30 eV higher). Here k is in the reciprocal axes of the conventional cell. Valleys with a barrier of under 15 meV between them count as one.", "These bands leave out spin–orbit coupling, which our DFT code can't give with the PAW files that we made to hold 4f in the core. It would change the coefficient wherever it splits or moves a band's edge. In VASP's r²SCAN, the bands have an overlap of 1.49 eV with it, and an overlap of 1.40 eV without.", "BoltzTraP2 interpolated the bands from 619 k-points that symmetry leaves distinct, and misses further points in and around the overlap by about 15 meV.", "If the real crystal has a gap, even HSE06 may leave it too narrow or closed, since the structure was relaxed without one, which can move the bonds that set it.", "The undoped crystal's own electrons and holes change the coefficient by 10 μV/K or more up to 10²¹ per cm³ at 300 K, up to 10²¹ at 600 K and up to 10²¹ at 900 K, and the second set's often at heavier doping and lower temperature too. Those values hang on the overlap, and on giving electrons and holes the same relaxation time.", "The undoped values hang on the overlap, and the coefficient above all on the assumption that electrons and holes have the same relaxation time.", "The highest power factor is sought among the dopings of 10¹⁷ to 10²¹ per cm³ that give the coefficient the carriers' own sign, and leave the Fermi level within 0.5 eV of the overlap. At 300, 600 and 900 K it is still rising at one of those limits. At 300, 600 and 900 K its coefficient is under 100 μV/K in size, so the carriers' own conduction of heat would leave a poor thermoelectric."]}, "run_times": {"this_property": ["Our DFT code, r²SCAN single point with band energies, 5 runs (7 atoms, 800 k-points): from 14 s (bands at 11 k-points) to 26 s (bands at 264 k-points) on 4 vCPUs (Intel Xeon), summing to 95 s.", "Our DFT code, r²SCAN single point with band energies (7 atoms, 800 k-points, bands at 296 k-points): 17 s on 16 vCPUs (Intel Xeon).", "Gaussian-process model of a hybrid's correction to the bands, 4 runs: 1 s each on 4 vCPUs (AMD EPYC), summing to 4 s.", "Our DFT code, HSE06 single point with band energies, 3 runs (7 atoms, 135 k-points, light settings): from 75 s (bands at 20 k-points) to 4.7 min (bands at 28 k-points) on 16 vCPUs, summing to 8.1 min.", "BoltzTraP2, band interpolation and Boltzmann transport (7 atoms, 7 bands, 619 irreducible k-points): 8 s on 4 vCPUs (AMD EPYC).", "BoltzTraP2, band interpolation and search for valleys (7 atoms, 7 bands, 619 irreducible k-points): 5 s on 4 vCPUs (AMD EPYC).", "Together these used 2.4 vCPU-hours."]}}